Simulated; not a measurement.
{"formula": "CoNi14In", "space_group": "Amm2", "property": "magnetocrystalline anisotropy and orbital moments", "method": {"name": "r²SCAN with spin–orbit coupling, in the projected form, by second variation, summed by tetrahedra, without the spins' canting", "program": "dft", "known_error": "On 20 ferromagnetic metals in our tests, given their measured structures and orders, it had the measured easy direction for 16 and the anisotropy constant within a factor of two for 10, but another order can reverse its sign. r²SCAN has no unique form for spins that can tilt. On 60 random magnets with small cells, in the DFT code but with smearing, older PAW data and coarser k-meshes, the spin–orbit part in its multicollinear form, which we trust less, differed from the projected form's by a median of 21%, and had the other sign for 6."}, "notes": ["The anisotropy field is 2K/M, the magnetic hardness is √(K/μ₀M²), and the bound on the energy product is for a coercivity as large as that field.", "The anisotropy is for 0 K, and includes the dipolar energy. We haven't tested the orbital moments against measurements.", "An element's sites are numbered as they come in the structure.", "The remaining notes are on the crystal's structure and ground state.", "r²SCAN puts the magnetic metals Cr, Fe and Co too low in energy beside many of their compounds, so one that has been made can seem unstable, most of all where that element is among its competing phases.", "r²SCAN can give a metal moments that are too large, or that the real one lacks, and can choose the wrong order."], "structure": {"cell": {"a": 8.173, "b": 5.02, "c": 8.662}, "sites": [["Co", "2a", 0, 0, 0], ["Ni", "2b", 0.5, 0, 0.1675], ["Ni", "2b", 0.5, 0, 0.6688], ["Ni", "4c", 0.2487, 0, 0.8357], ["Ni", "4c", 0.2595, 0, 0.332], ["Ni", "4d", 0, 0.2502, 0.2496], ["Ni", "4e", 0.5, 0.2481, 0.9162], ["Ni", "8f", 0.2576, 0.2441, 0.0859], ["In", "2a", 0, 0, 0.4997]], "relaxed_in": "r²SCAN", "starting_structure": "a calculated one from the Alexandria database"}, "values": {"anisotropy_constant_MJ_per_m3": 0.09, "anisotropy_energy_meV_per_magnetic_atom": 0.0067, "easy_axis": "c", "hard_axis": "a", "direction_is_clear_of_the_k_point_error": true, "anisotropy_field_T": 0.32, "magnetic_hardness_parameter": 0.47, "bound_on_the_energy_product_kJ_per_m3": 101, "spin_magnetisation_T": 0.72, "orbital_moments_μB": {"spins along c": {"Co": 0.083, "Ni1": 0.059, "Ni2": 0.058, "Ni3": 0.058, "Ni4": 0.05, "Ni5": 0.039, "Ni6": 0.05, "Ni7": 0.047}, "spins along b": {"Co": 0.089, "Ni1": 0.055, "Ni2": 0.062, "Ni3": 0.06, "Ni4": 0.05, "Ni5": 0.033, "Ni6": 0.047, "Ni7": 0.047}}}, "ground_state": {"method": "r²SCAN", "program": "dft", "energy_above_hull_meV_per_atom": 93, "magnetic_order": "ferromagnetic"}, "notes_on_the_results": {"notes": ["Spin–orbit coupling is added to the collinear state by second variation. In r²SCAN the spin moments within atomic spheres are Co 1.82, Ni1 0.81, Ni2 0.77, Ni3 0.80, Ni4 0.71, Ni5 0.55, Ni6 0.82, Ni7 0.72, In −0.03 μB. The magnetic atoms are taken to be those of Co, Ni1, Ni2, Ni3, Ni4, Ni5, Ni6 and Ni7.", "The easiest direction is c. Spins along b cost 0.0067 meV per magnetic atom more, and along a, the hardest, 0.0088. The barrier between the first two is K = 0.090 MJ/m³, to within about 0.038 from the k-points and how they are summed.", "In meV per magnetic atom, the energy along b less that along c is made of +0.0053 from spin–orbit coupling in second variation with smearing, +0.0004 from removing the smearing and +0.0009 from the dipolar fields between the atoms (without a sample's shape). Half the change in each element's spin–orbit energy is Co −0.0067, Ni +0.0138, In −0.0018. That splits what two elements cause together equally between them, and would add up to the first part if second order were exact.", "Orbital moments are means over a site's atoms, projected on orthogonalised (Löwdin) atomic orbitals, in second variation, and positive where parallel to the atom's spin.", "The dipolar part is summed over the spin density of the run without spin–orbit coupling. It leaves out each atom's field on itself, taking an atom to be all the points that lie nearest to it.", "In its projected form, r²SCAN sees the spin density only along the direction that is being tested, so a tilt of the spins away from that direction has no exchange field. Symmetry lets the spins cant when they lie along some of these directions. The projected form leaves out the energy of that canting, which can exceed the whole anisotropy, and reverse its sign.", "The finest k-mesh has 6,912 points. The directions' energies are summed on it by tetrahedra, which have no smearing but converge more slowly with the k-mesh. The density, the spin and orbital moments and the elements' shares have a Gaussian smearing of 0.1 eV. The PAW data and the cutoff, of 561 eV, are the defaults of the DFT code."]}, "run_times": {"this_property": ["r²SCAN single point (16 atoms, 256 k-points, spin-polarised): 62 s on 8 vCPUs (Intel Xeon).", "NumPy and SciPy, dipolar sum over the spin density: 6 s on 8 vCPUs (Intel Xeon).", "r²SCAN single point with force-theorem magnetic anisotropy, continued from the converged state, 2 runs (16 atoms, 256 k-points, spin-polarised): 9.7 min (2,048-point k-mesh for the non-self-consistent bands) and 24 min (6,912-point k-mesh for the non-self-consistent bands) on 8 vCPUs (Intel Xeon).", "Together these used 4.6 vCPU-hours."]}}